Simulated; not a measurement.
{"formula": "YCrO4", "space_group": "I4_1/amd", "property": "relaxed structure and ground state", "method": {"name": "BEEF-vdW", "program": "VASP 6.6.1", "in_general": "The crystal is relaxed with density functional theory in VASP, a plane-wave PAW code, using BEEF-vdW, a nonlocal van der Waals functional that was trained on molecules, solids and surfaces, with spin. DFT starts from a learned potential's guess (PET-MAD or PET-OMat) where that lies near the starting structure, and from the starting structure too where the guess goes far. A few collinear magnetic orders are tried wherever a moment survives, and the relaxation keeps the starting symmetry unless such an order lowers it. All this is at 0 K, for perfectly ordered crystals, without zero-point energy, spin–orbit coupling or a Hubbard U. VASP gives the energies, forces and stresses, and our own optimiser moves the atoms and the cell, with the stress corrected for the finite cutoff.", "caveats": ["The ground state's runs didn't search the filling of the open d or f shell, so a state of lower energy, perhaps with a gap, may have been missed."]}, "structure": {"origin_choice": 2, "cell": {"a": 7.201, "c": 6.31}, "sites": [["Y", "4a", 0, 0.75, 0.125], ["Cr", "4b", 0, 0.25, 0.375], ["O", "16h", 0, 0.0673, 0.202]], "relaxed_in": "BEEF-vdW", "starting_structure": "a measured one from the Crystallography Open Database", "before_relaxation": {"space_group": "I4_1/amd", "origin_choice": 2, "cell": {"a": 7.112, "c": 6.251}, "sites": [["Y", "4a", 0, 0.75, 0.125], ["Cr", "4b", 0, 0.25, 0.375], ["O", "16h", 0, 0.068, 0.207]]}}, "values": {"volume_Å3_per_atom": 13.63, "density_g_per_cm3": 4.16, "formation_energy_eV_per_atom": -2.668, "band_gap_eV": 0.0, "magnetic_order": "ferromagnetic", "net_spin_moment_μB_per_formula_unit": 1.0, "largest_atomic_spin_moment_μB": 0.78}, "measured": ["Measured at an unlisted temperature: a = 7.112 Å and c = 6.251 Å (Comptes Rendus Hebdomadaires des Seances de l'Academie des Sciences 259, 411, 1964; COD 1008143). The relaxed volume is 3.5% larger. In the measured cell, the relaxed fractional coordinates put every atom within 0.04 Å of its measured place."], "notes_on_the_results": {"notes": ["Relaxed YCrO₄: space group I4_1/amd, 12 atoms in the primitive cell, 13.63 Å³ per atom, 4.16 g/cm³", "Neighbours: Y has 8 O (4 at 2.34 and 4 at 2.45 Å) [distorted YO₈ triangular dodecahedron]. Cr has 4 O at 1.71 Å [CrO₄ tetrahedron, angles 101 to 114°]. O has 1 Cr at 1.71 Å and 2 Y at 2.34 and 2.45 Å. The shortest Y–Cr distance is 3.16 Å, Y–Y 3.93 Å and Cr–Cr 3.93 Å.", "Formation energy: −2.668 eV per atom, from hcp Y (space group P6_3/mmc), antiferromagnetic bcc Cr (space group Im-3m) and O₂ molecules.", "Magnetism: ferromagnetic, with a net moment of 1.00 μB per formula unit (μ₀M = 0.142 T). The moments within atomic spheres, whose radii are about 0.4 of each atom's shortest bond and so grow with it, are Cr 0.78 μB.", "This is the lowest state found from 17 collinear starts. On the structure relaxed from parallel spins, rougher runs with fewer k-points give the states these energies in meV per Cr, by the share of Cr–Cr pairs that are opposed: parallel, 0; 1/4 at 3.93 Å, 1/4 at 5.95 Å and half at 5.99 Å, +12.3; 1/4 at 3.93 Å, 3/4 at 5.95 Å and half at 5.99 Å, +17.7; half at 3.93 Å, half at 5.95 Å and all at 5.99 Å, +19.9; all at 3.93 Å, all at 5.95 Å and none at 5.99 Å, +36. With each relaxed and with the full k-points, the best other state of short period lies 15.5 meV per Cr higher. An order that turns over less often, as with two layers up and two down, or unevenly, as with one spin in four, lies closer to parallel spins, at +11.1 meV per Cr with the full k-points, but isn't counted as the best other state. The list leaves out further states, from +21 up.", "The Cr ions lie on a symmetry axis with their d level partly filled. Uniform strains that split it led to no clearly lower state, but no run started from a Jahn–Teller distortion that alternates from ion to ion. So BEEF-vdW could have missed a gap that needs such a distortion, or an order of the orbitals or charges.", "Band gap (BEEF-vdW): none, so it is a metal. The density of states at the Fermi level, averaged over about 0.1 eV, is 0.74 per eV per atom. Its spin polarisation is 100%, in favour of the majority spin. It is a half-metal: the minority spin has a gap of 2.71 eV, with the Fermi level 2.37 eV above the gap's lower edge."]}, "run_times": {"this_calculation": ["VASP, BEEF-vdW single point, 16 runs (12 atoms): from 53 s (45 k-points, spin-polarised, light settings) to 5.5 min (384 k-points, spin-polarised) on 16 vCPUs, summing to 36 min.", "VASP, BEEF-vdW single point, 10 runs (spin-polarised): from 3.6 min (24 atoms, 36 k-points, light settings) to 68 min (48 atoms, 96 k-points) on 32 vCPUs, summing to 2.1 h.", "The learned potential PET-OMat, finite-difference Hessian to precondition DFT's relaxation, 4 runs: from 7 s to 10 s (both of those: 12 atoms) on 4 vCPUs, summing to 35 s.", "VASP, BEEF-vdW relaxation, 3 runs (12 atoms, spin-polarised): from 8.4 min (5×5×5 k-mesh, 4 steps) to 20 min (5×5×5 k-mesh, 5 steps) on 16 vCPUs (AMD EPYC), summing to 46 min.", "VASP, BEEF-vdW relaxation (24 atoms, 192 k-points, spin-polarised, 4 steps): 54 min on 32 vCPUs (AMD EPYC).", "VASP, BEEF-vdW single point with band energies (12 atoms, 384 k-points, bands at 104 k-points, spin-polarised): 11 min on 16 vCPUs (AMD EPYC).", "Together these used 121 vCPU-hours."]}}